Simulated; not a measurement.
{"formula": "Pd4Au5Zn", "space_group": "P4/mmm", "property": "Mössbauer parameters", "of": {"nucleus": "197Au"}, "method": {"name": "r²SCAN", "program": "dft", "known_error": "Those of linear gold(I) were 11 to 38% too small, and those of square-planar gold(III) up to 1.9 mm/s off, most of all where the measured one is near zero."}, "notes": ["Spin–orbit coupling is left out, which can move the gradients at and beside Au. In our tests it moved some heavy elements' by next to nothing, and Bi's in Bi₂Se₃ by over half."], "caution": "Some of these results are doubtful; see the notes after them.", "structure": {"cell": {"a": 2.958, "c": 18.328}, "sites": [["Pd", "2g", 0, 0, 0.1017], ["Pd", "2g", 0, 0, 0.305], ["Au", "1c", 0.5, 0.5, 0], ["Au", "2h", 0.5, 0.5, 0.2031], ["Au", "2h", 0.5, 0.5, 0.4073], ["Zn", "1b", 0, 0, 0.5]], "relaxed_in": "r²SCAN", "starting_structure": "a calculated one from the Alexandria database"}, "values": {"sites": {"Au1": {"isomer_shift_mm_per_s": null, "quadrupole_splitting_mm_per_s": -0.15, "Vzz_1e21_V_per_m2": -1.39, "asymmetry": 0, "Vzz_axis": "along c"}, "Au2": {"isomer_shift_mm_per_s": null, "quadrupole_splitting_mm_per_s": -0.08, "Vzz_1e21_V_per_m2": -0.72, "asymmetry": 0, "Vzz_axis": "along c"}, "Au3": {"isomer_shift_mm_per_s": null, "quadrupole_splitting_mm_per_s": 0.42, "Vzz_1e21_V_per_m2": 3.98, "asymmetry": 0, "Vzz_axis": "along c"}}}, "ground_state": {"method": "r²SCAN", "program": "dft", "energy_above_hull_meV_per_atom": 80, "magnetic_order": "none"}, "notes_on_the_results": {"notes": ["The parameters are for atoms at rest. Velocities are for the γ ray of 77.3 keV. The splitting has the sign of eQVzz, for the ground level's tabulated quadrupole moment Q of +547 mb (Stone, IAEA, INDC(NDS)-0833, 2021). A site's number counts its element's sites in the structure's order.", "At Au1 the isomer shift comes out as +0.39 mm/s.", "At Au2 the isomer shift comes out as +0.46 mm/s.", "At Au2, a coarser mesh of k-points changes the quadrupole splitting by 0.01 mm/s.", "At Au3 the isomer shift comes out as +1.33 mm/s.", "At Au3, a coarser mesh of k-points changes the quadrupole splitting by 0.02 mm/s.", "By Löwdin's projections in the DFT code, Au1's d orbitals hold 9.73 electrons, and dxy + dx²−y² − (dxz + dyz)/2 − dz² is −0.01, with z along the axis of Vzz; Au2's d orbitals hold 9.74 electrons, and dxy + dx²−y² − (dxz + dyz)/2 − dz² is −0.01, with z along the axis of Vzz; Au3's d orbitals hold 9.76 electrons, and dxy + dx²−y² − (dxz + dyz)/2 − dz² is +0.01, with z along the axis of Vzz. These counts move charge from anions to cations, so they compare only between sites with like neighbours, and to about 0.03 electron. A positive imbalance makes Vzz more positive, but uneven p orbitals, which aren't counted, often outweigh it.", "The isomer shift is against a source in Pt, from the density at the nucleus by a straight line that is fitted to the measured shifts of 12 sites. It misses those by nearly a fifth of their range, so the shift isn't given as a value."]}, "run_times": {"this_property": ["r²SCAN single point with electric field gradients (10 atoms, 2,352 k-points): 2.1 min on 4 vCPUs (Intel Xeon).", "r²SCAN single point with electric field gradients on a coarser k-mesh as a check (10 atoms, 1,156 k-points): 89 s on 4 vCPUs (Intel Xeon).", "r²SCAN single point (10 atoms, 576 k-points): 20 s on 4 vCPUs (AMD EPYC).", "Together these used 16 vCPU-minutes."]}}